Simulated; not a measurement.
{"material": "amorphous Fe₈₁B₁₃.₅Si₃.₅C₂", "nominal_atomic_percent": {"B": 13.5, "C": 2.0, "Fe": 81.0, "Si": 3.5}, "how_its_cells_were_made": "The learned potential PET-OMat-S 1.0 cooled 4 melts of about 102 atoms (starting temperature 2400 to 2700 K) at 65 to 75 K/ps, with its pressure corrected to DFT's, to 45% of their starting temperature, and then to 300 K in a few ps. VASP, in r²SCAN at one k-point, with collinear spin from a ferromagnetic start, then relaxed each glass's atoms and volume at 0 K. So fast a quench leaves more disorder than a real glass has, and the composition may really crystallise or unmix.", "cell": "Number 1 of 4. One cell's values scatter about the glass's.", "atoms_in_the_cell": {"B": 14, "C": 2, "Fe": 82, "Si": 3}, "structure": {"method": "A learned potential's quench, relaxed in r²SCAN by VASP.", "cubic_cell_side_angstrom": 10.331, "positions_angstrom": {"B": [[6.3, 9.71, 3.43], [6.64, 7.11, 8.91], [6.55, 6.35, 5.58], [9.43, 5.35, 3.98], [4.68, 4.33, 8.42], [3.61, 7.85, 1.69], [0.88, 6.8, 1.04], [1.55, 3.75, 6.13], [5.88, 3.22, 5.21], [9.05, 9.98, 9.16], [0.16, 3.86, 1.22], [1.34, 10.2, 4.23], [3.64, 4.9, 2.91], [3.67, 9.24, 9.21]], "C": [[7.94, 8.99, 0.87], [2.6, 6.53, 5.27]], "Fe": [[7.16, 9.17, 9.3], [10.0, 5.06, 8.42], [5.25, 5.13, 4.39], [9.69, 0.74, 4.79], [7.67, 9.68, 5.03], [0.49, 9.2, 8.66], [10.21, 8.77, 4.67], [4.39, 6.96, 5.98], [6.94, 2.02, 1.13], [5.86, 3.11, 9.72], [1.66, 8.34, 2.46], [8.88, 10.03, 7.11], [6.62, 3.26, 3.28], [2.29, 0.49, 8.94], [7.59, 4.55, 5.11], [5.08, 8.36, 7.99], [7.68, 1.94, 5.87], [6.1, 7.69, 4.06], [7.7, 1.42, 8.86], [10.24, 7.56, 6.79], [3.38, 3.98, 9.96], [5.35, 5.62, 9.98], [9.82, 8.39, 0.52], [8.08, 8.79, 2.78], [7.02, 4.59, 1.06], [3.26, 0.55, 4.77], [4.84, 1.84, 6.23], [7.62, 5.14, 9.18], [6.24, 3.5, 7.25], [9.4, 3.1, 4.4], [3.32, 6.07, 8.68], [0.91, 5.24, 2.57], [1.03, 0.04, 0.56], [7.48, 5.98, 3.05], [9.38, 5.76, 0.52], [5.22, 6.37, 2.06], [3.5, 1.77, 0.4], [3.4, 6.86, 3.57], [8.75, 0.45, 0.7], [3.71, 4.22, 6.58], [1.62, 3.49, 8.23], [10.22, 10.0, 2.63], [2.51, 8.25, 7.71], [5.24, 0.35, 9.59], [1.13, 10.22, 6.47], [0.01, 2.32, 6.6], [10.09, 4.84, 5.97], [2.34, 3.36, 2.04], [1.24, 4.97, 10.28], [5.91, 1.12, 4.43], [4.11, 2.23, 8.36], [10.26, 2.07, 2.2], [2.26, 0.81, 2.52], [2.45, 1.95, 6.58], [10.24, 1.33, 8.71], [8.81, 7.48, 8.78], [1.79, 5.87, 6.84], [2.42, 8.54, 5.17], [5.7, 5.86, 7.49], [0.8, 6.62, 4.59], [4.0, 2.91, 4.05], [2.23, 8.13, 10.31], [4.8, 3.79, 1.61], [4.23, 9.22, 3.17], [1.15, 2.45, 0.07], [9.72, 7.08, 2.63], [4.87, 1.26, 2.33], [8.1, 5.87, 7.01], [7.33, 7.15, 0.66], [1.38, 2.19, 4.38], [3.53, 9.79, 0.94], [8.85, 4.09, 2.43], [7.07, 8.05, 6.78], [3.09, 5.94, 1.1], [4.94, 7.93, 0.06], [8.95, 3.11, 10.25], [6.26, 9.79, 1.34], [7.94, 1.09, 3.1], [6.36, 0.24, 7.19], [8.52, 7.06, 4.94], [5.1, 9.33, 5.49], [2.37, 4.68, 4.54]], "Si": [[0.83, 6.91, 9.0], [3.79, 10.28, 7.22], [8.53, 3.44, 7.57]]}}, "density": {"method": "The volume that VASP's r²SCAN gave after the learned potential's quench.", "known_error": "Against 31 measured amorphous metals it was 3% high on average, and its root-mean-square error in a change was 9%.", "g_per_cm3": 7.29}}